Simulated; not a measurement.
{"formula": "Rb2KInF6", "space_group": "P2_1/c", "property": "Bader charges", "method": {"name": "r²SCAN, with Bader's analysis of the density", "program": "our DFT code", "known_error": "In our tests on over 100 crystals, our DFT code's and VASP's mean charges of an element differed by 0.01 e in the median, and by about 0.3 e at most, in perchlorates, where our DFT code's match a calculation with all the electrons."}, "notes": ["A Bader charge is not an oxidation state: in a salt it's usually smaller, and in an alloy it also counts how the atoms share the space.", "Our own script averages the atoms' charges, and gives any maximum of the density on a bond between two like atoms of a non-metal or metalloid to those atoms.", "The remaining notes are on the crystal's structure and ground state.", "The gap of a halide in r²SCAN is typically 25 to 35% too narrow, by our tests."], "values": {"mean_charges_e": {"Rb": 0.91, "K": 0.89, "In": 2.17, "F": -0.81}, "mean_basin_volumes_Å3": {"Rb": 26.9, "K": 18.6, "In": 11.1, "F": 17.4}}, "structure": {"cell": {"a": 6.389, "b": 6.48, "c": 11.075, "beta": 125.08}, "sites": [["Rb", "4e", 0.259, 0.0378, 0.75], ["K", "2a", 0, 0, 0], ["In", "2d", 0.5, 0, 0.5], ["F", "4e", 0.2035, 0.0247, 0.2772], ["F", "4e", 0.2754, 0.6875, 0.0354], ["F", "4e", 0.3599, 0.2404, 0.0432]], "relaxed_in": "r²SCAN", "starting_structure": "a measured one from the Crystallography Open Database"}, "ground_state": {"method": "r²SCAN", "program": "our DFT code", "energy_above_hull_meV_per_atom": 0, "magnetic_order": "none"}, "run_times": {"this_property": ["Our DFT code, r²SCAN single point with Bader charges (20 atoms, 96 k-points): 11 s on 16 vCPUs (AMD EPYC)."]}}